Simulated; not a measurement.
{"series": "Crystals in Cmcm with 2 Ca, 4 Sn and 2 X in the primitive cell: Hall coefficients", "what_changes": "the element X, and at times its site or the structure's type", "about": "These values are gathered from the members' own records, and the series may have further members that aren't given here. A pair of members is compared in the methods that have both. The methods disagree on it if two put it in opposite orders, each by more than any stated margin, and it's otherwise too close to tell if one is within that margin. Signs are counted likewise. A percentage is null where the mean size is within the margin. Agreement between methods doesn't show that they're right.", "quantities": [{"quantity": "the mean weak-field Hall coefficient at 295 K, for equal mean free paths, in 1e-10 m³/C", "methods_and_checks": ["Plane-wave PAW DFT, on perfect crystals at zero pressure, some of which may really be disordered, or stable only at another pressure or temperature. The main method is r²SCAN. Every method takes the main one's 0 K lattice. The transport is semiclassical, and the scattering isn't calculated: all states are assumed to have equal paths. The mean is a third of the Hall tensor's trace, and is negative for electrons. Our Hall coefficients missed their lab check, which was fixed beforehand for equal paths. In 15 nonmagnetic compounds at room temperature, two of them silicides and none an aluminide, the main method's differed from the measured ones by a median 59%, with one sign wrong, and 5 of 14 elements' signs were wrong too. For equal times the compounds' differed by 57%, with no sign wrong. With the phonons' own scattering they differed by 39%, with no sign wrong, in the 14 that gave a value. Most of the measurements are of films or were read off figures, and three doubtful ones were left out. Other studies of three of our worst misses, which we looked for only afterwards, differ from those used by up to tenfold and lie nearer to ours, so these figures may overstate our errors up to twofold."], "members": [{"member": "CaRhSn2 (Cmcm)", "note": "In HSE06 the program warned of a possible lower state, with a gap or unpaired spins, though true metals can get that warning too. None was searched for. For a field along at least one axis, the Hall coefficient's sign depends on the scattering.", "r²SCAN": 2.56, "PBEsol": 1.54, "LAK": 3.15, "HSE06": 2.97, "r²SCAN with spin–orbit coupling": 2.6}, {"member": "CaPdSn2 (Cmcm)", "note": "For a field along at least one axis, the Hall coefficient's sign depends on the scattering. In r²SCAN its bands' parts of the mean Hall coefficient for equal paths nearly cancel, so unequal scattering could change even its sign.", "r²SCAN": 1.6, "PBEsol": 1.7, "LAK": 1.79, "HSE06": 1.45, "r²SCAN with spin–orbit coupling": 1.59}, {"member": "CaIrSn2 (Cmcm)", "note": "In HSE06 the program warned of a possible lower state, with a gap or unpaired spins, though true metals can get that warning too. None was searched for.", "r²SCAN": 3.79, "PBEsol": 3.69, "LAK": 3.6, "HSE06": 3.51, "r²SCAN with spin–orbit coupling": 3.58}], "agreement": {"margin": 0.05, "all methods": {"on_each_member's_sign": {"agree": 3, "disagree": 0}, "on_each_pair's_order": {"agree": 2, "disagree": 1}}, "PBEsol against r²SCAN": {"on_each_member's_sign": {"agree": 3, "disagree": 0}, "on_each_pair's_order": {"agree": 2, "disagree": 1}, "mean_difference": -0.34, "mean_absolute_difference_as_percent_of_the_mean_size": 15.3, "mean_absolute_difference_in_changes_between_members_as_percent_of_their_mean_size": 51.1}, "LAK against r²SCAN": {"on_each_member's_sign": {"agree": 3, "disagree": 0}, "on_each_pair's_order": {"agree": 3, "disagree": 0}, "mean_difference": 0.197, "mean_absolute_difference_as_percent_of_the_mean_size": 12.2, "mean_absolute_difference_in_changes_between_members_as_percent_of_their_mean_size": 35.6}, "HSE06 against r²SCAN": {"on_each_member's_sign": {"agree": 3, "disagree": 0}, "on_each_pair's_order": {"agree": 3, "disagree": 0}, "mean_difference": -0.00667, "mean_absolute_difference_as_percent_of_the_mean_size": 10.6, "mean_absolute_difference_in_changes_between_members_as_percent_of_their_mean_size": 31.5}, "r²SCAN with spin–orbit coupling against r²SCAN": {"on_each_member's_sign": {"agree": 3, "disagree": 0}, "on_each_pair's_order": {"agree": 3, "disagree": 0}, "mean_difference": -0.06, "mean_absolute_difference_as_percent_of_the_mean_size": 3.3, "mean_absolute_difference_in_changes_between_members_as_percent_of_their_mean_size": 11.4}}}, {"quantity": "the mean weak-field Hall coefficient at 295 K, for equal relaxation times, in 1e-10 m³/C", "methods_and_checks": ["Plane-wave PAW DFT, on perfect crystals at zero pressure, some of which may really be disordered, or stable only at another pressure or temperature. The main method is r²SCAN. Every method takes the main one's 0 K lattice. The transport is semiclassical, and the scattering isn't calculated: all states are assumed to have equal times. The mean is a third of the Hall tensor's trace, and is negative for electrons. Our Hall coefficients missed their lab check, which was fixed beforehand for equal paths. In 15 nonmagnetic compounds at room temperature, two of them silicides and none an aluminide, the main method's differed from the measured ones by a median 59%, with one sign wrong, and 5 of 14 elements' signs were wrong too. For equal times the compounds' differed by 57%, with no sign wrong. With the phonons' own scattering they differed by 39%, with no sign wrong, in the 14 that gave a value. Most of the measurements are of films or were read off figures, and three doubtful ones were left out. Other studies of three of our worst misses, which we looked for only afterwards, differ from those used by up to tenfold and lie nearer to ours, so these figures may overstate our errors up to twofold."], "members": [{"member": "CaRhSn2 (Cmcm)", "note": "In HSE06 the program warned of a possible lower state, with a gap or unpaired spins, though true metals can get that warning too. None was searched for. For a field along at least one axis, the Hall coefficient's sign depends on the scattering.", "r²SCAN": 3.71, "PBEsol": 3.15, "LAK": 3.95, "HSE06": 3.97, "r²SCAN with spin–orbit coupling": 3.75}, {"member": "CaPdSn2 (Cmcm)", "note": "For a field along at least one axis, the Hall coefficient's sign depends on the scattering. In r²SCAN its bands' parts of the mean Hall coefficient for equal paths nearly cancel, so unequal scattering could change even its sign.", "r²SCAN": 3.44, "PBEsol": 3.22, "LAK": 3.91, "HSE06": 3.36, "r²SCAN with spin–orbit coupling": 3.62}, {"member": "CaIrSn2 (Cmcm)", "note": "In HSE06 the program warned of a possible lower state, with a gap or unpaired spins, though true metals can get that warning too. None was searched for.", "r²SCAN": 4.57, "PBEsol": 4.55, "LAK": 4.58, "HSE06": 4.42, "r²SCAN with spin–orbit coupling": 5.31}], "agreement": {"margin": 0.05, "all methods": {"on_each_member's_sign": {"agree": 3, "disagree": 0}, "on_each_pair's_order": {"agree": 2, "disagree": 1}}, "PBEsol against r²SCAN": {"on_each_member's_sign": {"agree": 3, "disagree": 0}, "on_each_pair's_order": {"agree": 2, "disagree": 1}, "mean_difference": -0.267, "mean_absolute_difference_as_percent_of_the_mean_size": 6.8, "mean_absolute_difference_in_changes_between_members_as_percent_of_their_mean_size": 47.8}, "LAK against r²SCAN": {"on_each_member's_sign": {"agree": 3, "disagree": 0}, "on_each_pair's_order": {"agree": 2, "disagree": 0, "too_close_to_tell": 1}, "mean_difference": 0.24, "mean_absolute_difference_as_percent_of_the_mean_size": 6.1, "mean_absolute_difference_in_changes_between_members_as_percent_of_their_mean_size": 40.7}, "HSE06 against r²SCAN": {"on_each_member's_sign": {"agree": 3, "disagree": 0}, "on_each_pair's_order": {"agree": 3, "disagree": 0}, "mean_difference": 0.01, "mean_absolute_difference_as_percent_of_the_mean_size": 4.2, "mean_absolute_difference_in_changes_between_members_as_percent_of_their_mean_size": 36.3}, "r²SCAN with spin–orbit coupling against r²SCAN": {"on_each_member's_sign": {"agree": 3, "disagree": 0}, "on_each_pair's_order": {"agree": 3, "disagree": 0}, "mean_difference": 0.32, "mean_absolute_difference_as_percent_of_the_mean_size": 8.2, "mean_absolute_difference_in_changes_between_members_as_percent_of_their_mean_size": 61.9}}}, {"quantity": "the transverse magnetoresistance at 295 K, in 10 T and for a path of 10 nm, in %", "methods_and_checks": ["Plane-wave PAW DFT, on perfect crystals at zero pressure, some of which may really be disordered, or stable only at another pressure or temperature. The main method is r²SCAN. Every method takes the main one's 0 K lattice. The transport is semiclassical, and the scattering isn't calculated: all states are assumed to have equal paths. It's a mean over three axes at right angles, and has no lab check."], "members": [{"member": "CaRhSn2 (Cmcm)", "note": "In HSE06 the program warned of a possible lower state, with a gap or unpaired spins, though true metals can get that warning too. None was searched for.", "r²SCAN": 2.1, "PBEsol": 2.1, "LAK": 2.0, "HSE06": 2.1, "r²SCAN with spin–orbit coupling": 2.1}, {"member": "CaPdSn2 (Cmcm)", "r²SCAN": 1.8, "PBEsol": 2.0, "LAK": 1.8, "HSE06": 1.8, "r²SCAN with spin–orbit coupling": 1.7}, {"member": "CaIrSn2 (Cmcm)", "note": "In HSE06 the program warned of a possible lower state, with a gap or unpaired spins, though true metals can get that warning too. None was searched for.", "r²SCAN": 1.6, "PBEsol": 1.5, "LAK": 1.5, "HSE06": 1.5, "r²SCAN with spin–orbit coupling": 1.7}], "agreement": {"margin": 0.01, "all methods": {"on_each_member's_sign": {"agree": 3, "disagree": 0}, "on_each_pair's_order": {"agree": 2, "disagree": 0, "too_close_to_tell": 1}}, "PBEsol against r²SCAN": {"on_each_member's_sign": {"agree": 3, "disagree": 0}, "on_each_pair's_order": {"agree": 3, "disagree": 0}, "mean_difference": 0.0333, "mean_absolute_difference_as_percent_of_the_mean_size": 5.5, "mean_absolute_difference_in_changes_between_members_as_percent_of_their_mean_size": 60.0}, "LAK against r²SCAN": {"on_each_member's_sign": {"agree": 3, "disagree": 0}, "on_each_pair's_order": {"agree": 3, "disagree": 0}, "mean_difference": -0.0667, "mean_absolute_difference_as_percent_of_the_mean_size": 3.6, "mean_absolute_difference_in_changes_between_members_as_percent_of_their_mean_size": 20.0}, "HSE06 against r²SCAN": {"on_each_member's_sign": {"agree": 3, "disagree": 0}, "on_each_pair's_order": {"agree": 3, "disagree": 0}, "mean_difference": -0.0333, "mean_absolute_difference_as_percent_of_the_mean_size": 1.8, "mean_absolute_difference_in_changes_between_members_as_percent_of_their_mean_size": 20.0}, "r²SCAN with spin–orbit coupling against r²SCAN": {"on_each_member's_sign": {"agree": 3, "disagree": 0}, "on_each_pair's_order": {"agree": 2, "disagree": 0, "too_close_to_tell": 1}, "mean_difference": 0.0, "mean_absolute_difference_as_percent_of_the_mean_size": 3.6, "mean_absolute_difference_in_changes_between_members_as_percent_of_their_mean_size": 40.0}}}]}